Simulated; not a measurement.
{"formula": "NbP", "space_group": "P-6m2", "property": "optical response and colour of a metal", "method": {"name": "r²SCAN", "program": "dft", "known_error": "In our tests on 21 metals, its reflectance near 633 nm missed the measured one by 4 percentage points in the median, but by 19 to 28 in copper, TiN and AuAl₂, and in an earlier test by 38 in VN."}, "notes": ["The spectrum is that of independent particles, without local fields or spin–orbit coupling. The free electrons' damping isn't calculated, but taken as 0.1 eV. The transitions between bands are smeared by 0.1 eV, and their lifetimes, which would smooth peaks and dips, are left out.", "A reflectance is a flat surface's at normal incidence, and the colour is that of its mirror reflection in daylight. They and ε are means over polarisations. The film is free-standing and has that mean ε, and the sunlight is AM1.5G. The sphere is far smaller than the wavelength, and a value for a range is a mean over photon energy. The dip is the lowest clear local minimum from 390 to 750 nm, and its place is only rough.", "The lowest plasmon is taken as the first energy at which ε₁ rises through zero with an ε₂ under 2, or under 5 if that zero is sharp. The strongest peak of energy loss can lie far higher. Over 8 eV ε₁ often grazes zero, so the plasmon can be many eV wide, and another zero could have counted. Its energy hasn't been tested against measurement."], "caution": "The crystal's structure or ground state is in some doubt; see the notes after the results.", "structure": {"cell": {"a": 3.334, "c": 3.327}, "sites": [["Nb", "1a", 0, 0, 0], ["P", "1d", "1/3", "2/3", 0.5]], "relaxed_in": "r²SCAN", "starting_structure": "a calculated one from the Open Quantum Materials Database"}, "values": {"unscreened_plasma_energy_of_free_electrons_eV": 2.2, "least_unscreened_plasma_energy_over_polarisations_eV": 1.97, "polarisation_of_plasmon_and_onset": "along c", "lowest_plasmon_eV": 20.84, "interband_onset_eV": null, "reflectance_percent": {"450 nm": 45, "550 nm": 49, "633 nm": 51, "650 nm": 52}, "permittivity_at_633_nm": {"ε1": 10, "ε2": 23}, "dip_in_reflectance": {"wavelength_nm": 410, "reflectance_percent": 44}, "interband_ε2": {"0.5 eV": 14, "0.75 eV": 20, "1 eV": 20, "1.25 eV": 20, "1.5 eV": 23, "2 eV": 23, "3 eV": 15, "5 eV": 16}, "colour_CIELAB": {"L*": 76, "a*": 0, "b*": 4, "C*": 4}, "sunlight_absorbed_by_an_opaque_piece_percent": 50, "daylight_through_a_10_nm_film_percent": 21, "width_of_hyperbolic_range_eV": 0.0, "absorption_of_a_small_sphere_in_water_um2_per_um3": {"400 to 700 nm": 10, "700 to 1350 nm": 3.0}, "mean_interband_ε2_from_800_to_2500_nm": 20}, "ground_state": {"method": "r²SCAN", "program": "dft", "energy_above_hull_meV_per_atom": 11, "magnetic_order": "none"}, "notes_on_the_results": {"notes": ["The free electrons' plasma energy is 2.20 eV (2.0 across c and 2.6 along c). The plasmon is given for light polarised along c, where the crystal conducts best. That polarisation's ε₁ first rises through zero at 0.38 eV, but with an ε₂ of 17 that is too damped to count as a plasmon. The lowest zero that is sharp, or has little loss, is the plasmon at 20.84 eV.", "Up to 8 eV, the mean ε₂ of the transitions between bands has local peaks of 26 at 1.7 eV, 18 at 3.3 eV, 16 at 5.0 eV and 18 at 6.1 eV. For light polarised along c, the ε₂ of the transitions between bands is already over 1 at 0.3 eV, the lowest energy that is looked at, so no onset is given. A clear window, in which it stays under 1 just above the plasmon, is looked for only where the plasmon lies under 5 eV.", "At 633 nm, depending on the polarisation, it reflects 49% across c and 56% along c, a contrast of 8 points by the unrounded values.", "Between 0.5 and 5 eV, a small sphere of it in water absorbs with its most prominent peak at 4.25 eV, where its cross-section for each volume is 35 μm² per μm³ and ε is 2.6 + 8.3i for the polarisation that absorbs most. The sphere's plasmon needs ε₁ near −3.5 and a small ε₂.", "From 5.05 eV to 5.64 eV, ε₁ is negative for one polarisation and positive for another, and that is the widest of several such stretches. But to count as hyperbolic it has to be larger in size than ε₂ in both, and no such range is 0.05 eV wide. Within that stretch it comes nearest at 5.28 eV, where ε is 5.1 + 13i across c and −1.7 + 15i along c.", "The remaining notes are on the crystal's structure and ground state.", "The crystal lies 11 meV per atom above another structure of this formula, one from the Materials Project in space group I4_1md."]}, "run_times": {"this_property": ["r²SCAN single point with independent-particle optics (2 atoms, 13×13×13 k-mesh, 16 empty bands): 1.8 min on 4 vCPUs (AMD EPYC)."]}}